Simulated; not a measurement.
{"material": "amorphous Ti₀.₆La₀.₄O₁.₈ on 4H-SiC", "family": "amorphous insulators on GaN and silicon carbide", "design": {"channel": "4H-SiC", "host": "Ti", "guest": "La", "share": 0.4, "nitrogen": 0}, "what": "one cell of amorphous Ti₀.₆La₀.₄O₁.₈", "formula": "La14Ti21O63", "method": "Quenched from the melt with the learned potential PET-MAD, which also gave the vibrations, and relaxed with its cell in r²SCAN (our DFT code). The gap with vibrations is from one snapshot, so its difference from the gap at rest is noisy. A gap is at Γ. It passes over one filled level for every 20 anions, and up to as many empty ones that are spread over fewer than ten atoms. The optical permittivity is from r²SCAN in VASP.", "check_against_measurements": {"summary": "Barriers for holes were compared with 18 photoemission values from three groups, mostly of simple oxides on GaN. A change of insulator within one group's values was 0.63 eV off, against 1.03 eV for predicting no change, but among the metal oxides alone it was hardly better than predicting no change. Barriers for electrons failed the same check (1.6 eV off, no better than no change), and oxynitrides, the interface's own dipole and the other properties are unchecked.", "properties": {"barrier for holes": {"bar": "missed, with an error in a change of 0.63 eV, where 0.5 was allowed and predicting no change gives 1.03", "least_change_taken_as_resolved": "0.65 eV"}}, "failed": {"barrier for electrons": "an error in a change of 1.63 eV, against a bar of 0.50 and 1.60 for predicting no change"}}, "known_limit": "Against 12 measured cases on GaN and SiC, ten of this method's conduction edges were within about 0.8 eV, as often high as low. MgO's was about 3 eV too low, and that of an oxide of Al and Ti 1.5 eV too high. So a change in the barrier for electrons between insulators was no better than predicting none.", "caveats": ["By our own rule, a cell is partly crystallised if its cations' strongest Bragg peak is over half a perfect crystal's. Glassy ones have 0.15 to 0.4 of it, and some lie between.", "The hybrid's gaps of these glasses can miss those of real films by about 2 eV either way. Silica's is 9.9 eV against a measured 8.9 (Afanas'ev and Stesmans, 2000), and MgO's barriers on GaN are 2.3 eV for holes and 0.1 for electrons, against a measured 1.2 and 2.8 (Supardan and colleagues, 2019)."], "quench_ps": 13.8, "partly_crystallised": false, "density_g_cm3": 4.761, "optical_permittivity_zz": 4.516, "gap_ev": {"r2scan": 3.648, "hse06": 4.797, "dielectric_dependent_pbe0": 5.288, "dielectric_dependent_pbe0_with_vibrations": 4.976}, "cations": {"La": {"anions_around": 7.571, "median_bond_angstrom": 2.527}, "Ti": {"anions_around": 5.238, "median_bond_angstrom": 1.924}}, "largest_force_left_ev_angstrom": 0.055, "structure_from_learned_potential": {"lattice_angstrom": [[11.181, 0.0, 0.0], [0.0, 11.181, 0.0], [0.0, 0.0, 11.181]], "sites_fractional": [["O", 0.1765, 0.0548, 0.309], ["Ti", 0.2823, 0.3652, 0.6433], ["O", 0.3449, 0.657, 0.408], ["O", 0.9305, 0.2654, 0.1717], ["Ti", 0.6355, 0.0313, 0.5807], ["Ti", 0.1829, 0.9278, 0.7153], ["O", 0.4975, 0.5807, 0.2185], ["Ti", 0.3818, 0.0786, 0.6175], ["O", 0.7392, 0.1535, 0.0737], ["O", 0.0355, 0.9773, 0.0869], ["La", 0.8568, 0.8144, 0.0062], ["O", 0.4365, 0.8336, 0.9439], ["O", 0.2883, 0.775, 0.6349], ["O", 0.9812, 0.5501, 0.8096], ["O", 0.1794, 0.3743, 0.482], ["La", 0.6884, 0.716, 0.6152], ["La", 0.9408, 0.9912, 0.5649], ["Ti", 0.0373, 0.0273, 0.9288], ["O", 0.3896, 0.3936, 0.0703], ["Ti", 0.0336, 0.9569, 0.2654], ["O", 0.4171, 0.8268, 0.2434], ["O", 0.547, 0.0486, 0.9333], ["Ti", 0.278, 0.1312, 0.1987], ["La", 0.5205, 0.2965, 0.4024], ["O", 0.6709, 0.8496, 0.0427], ["O", 0.75, 0.5877, 0.9817], ["O", 0.9804, 0.2043, 0.5716], ["O", 0.1132, 0.6205, 0.4562], ["O", 0.1698, 0.259, 0.1777], ["Ti", 0.818, 0.5731, 0.8334], ["O", 0.8928, 0.8405, 0.2308], ["O", 0.7702, 0.0739, 0.6676], ["La", 0.0416, 0.2686, 0.3684], ["O", 0.7078, 0.0021, 0.2684], ["O", 0.8974, 0.4183, 0.4486], ["O", 0.6537, 0.4747, 0.4372], ["O", 0.6452, 0.3481, 0.8695], ["O", 0.0387, 0.8856, 0.4138], ["O", 0.4247, 0.1548, 0.2579], ["Ti", 0.4022, 0.6677, 0.5817], ["Ti", 0.0748, 0.5428, 0.95], ["La", 0.2399, 0.8135, 0.0467], ["La", 0.017, 0.6613, 0.2768], ["O", 0.8309, 0.5322, 0.2256], ["O", 0.6574, 0.1599, 0.4891], ["O", 0.5647, 0.3545, 0.6287], ["Ti", 0.4891, 0.9394, 0.8281], ["O", 0.1513, 0.8215, 0.2349], ["Ti", 0.2365, 0.5115, 0.4125], ["Ti", 0.7931, 0.1474, 0.2263], ["O", 0.2995, 0.5268, 0.5917], ["O", 0.2121, 0.5887, 0.8544], ["O", 0.3542, 0.2364, 0.5713], ["O", 0.3409, 0.9858, 0.7624], ["O", 0.0453, 0.6726, 0.0434], ["O", 0.8863, 0.9932, 0.8958], ["O", 0.0545, 0.1958, 0.9361], ["Ti", 0.0256, 0.2287, 0.7314], ["La", 0.7622, 0.3936, 0.0883], ["O", 0.4583, 0.0034, 0.5025], ["O", 0.7101, 0.2728, 0.2763], ["O", 0.9546, 0.4303, 0.0107], ["La", 0.2623, 0.8751, 0.4146], ["O", 0.6467, 0.7603, 0.2784], ["O", 0.1416, 0.9004, 0.8822], ["O", 0.3279, 0.6135, 0.0602], ["O", 0.1858, 0.5218, 0.2514], ["La", 0.5535, 0.6796, 0.0324], ["Ti", 0.7599, 0.8557, 0.3335], ["O", 0.521, 0.7489, 0.4901], ["O", 0.3115, 0.0208, 0.0908], ["O", 0.3707, 0.4256, 0.3391], ["O", 0.1746, 0.4155, 0.9949], ["O", 0.142, 0.3438, 0.7199], ["Ti", 0.35, 0.4951, 0.1841], ["O", 0.5312, 0.0971, 0.7004], ["Ti", 0.7925, 0.5276, 0.383], ["O", 0.5954, 0.8762, 0.7214], ["Ti", 0.3364, 0.4866, 0.9289], ["O", 0.0589, 0.8364, 0.6604], ["O", 0.8153, 0.7259, 0.7949], ["O", 0.0695, 0.0647, 0.7468], ["O", 0.8827, 0.2806, 0.7752], ["O", 0.4878, 0.5394, 0.8989], ["Ti", 0.0581, 0.3033, 0.0587], ["La", 0.1104, 0.6346, 0.6625], ["Ti", 0.4905, 0.7095, 0.3245], ["La", 0.7151, 0.1439, 0.8606], ["O", 0.3738, 0.3899, 0.7824], ["La", 0.774, 0.3173, 0.5921], ["O", 0.5118, 0.6071, 0.68], ["O", 0.7424, 0.9063, 0.4963], ["O", 0.7282, 0.512, 0.7128], ["O", 0.8268, 0.684, 0.4301], ["La", 0.5362, 0.9937, 0.1312], ["O", 0.2206, 0.0128, 0.5746], ["Ti", 0.5568, 0.4371, 0.7638], ["O", 0.9288, 0.0812, 0.3269]]}, "structure_after_r2scan": {"lattice_angstrom": [[10.997, 0.435, 0.391], [0.435, 11.365, -0.113], [0.391, -0.113, 11.077]], "sites_fractional": [["O", 0.1774, 0.0599, 0.3155], ["Ti", 0.2548, 0.3651, 0.6346], ["O", 0.4089, 0.6087, 0.4072], ["O", 0.9373, 0.2807, 0.1994], ["Ti", 0.6441, 0.0258, 0.6149], ["Ti", 0.1765, 0.8976, 0.7269], ["O", 0.5522, 0.5671, 0.1931], ["Ti", 0.3486, 0.0648, 0.6194], ["O", 0.7477, 0.2308, 0.0871], ["O", 0.0456, 0.0314, 0.108], ["La", 0.869, 0.7972, 0.9395], ["O", 0.4547, 0.832, 0.936], ["O", 0.2679, 0.7619, 0.6567], ["O", 0.9608, 0.5758, 0.8275], ["O", 0.1702, 0.4032, 0.4756], ["La", 0.6884, 0.7149, 0.6082], ["La", 0.9541, 0.9943, 0.5771], ["Ti", 0.02, 0.0443, 0.9425], ["O", 0.4134, 0.3921, 0.0539], ["Ti", 0.0352, 0.9684, 0.2638], ["O", 0.4384, 0.7933, 0.247], ["O", 0.5585, 0.0436, 0.9385], ["Ti", 0.2716, 0.1108, 0.1815], ["La", 0.4931, 0.2287, 0.3965], ["O", 0.6956, 0.8005, 0.0432], ["O", 0.719, 0.4844, 0.9519], ["O", 0.9802, 0.2028, 0.5844], ["O", 0.1755, 0.6616, 0.4461], ["O", 0.1788, 0.2548, 0.1702], ["Ti", 0.8063, 0.5144, 0.8089], ["O", 0.902, 0.8647, 0.2435], ["O", 0.7594, 0.0892, 0.696], ["La", 0.0556, 0.2606, 0.3766], ["O", 0.6973, 0.0432, 0.2457], ["O", 0.8852, 0.382, 0.4473], ["O", 0.6774, 0.5963, 0.4135], ["O", 0.6194, 0.3342, 0.7697], ["O", 0.0508, 0.8891, 0.4168], ["O", 0.4196, 0.1208, 0.2359], ["Ti", 0.3994, 0.6598, 0.5747], ["Ti", 0.0637, 0.5483, 0.9562], ["La", 0.2469, 0.8016, 0.0259], ["La", 0.0382, 0.6867, 0.2888], ["O", 0.8933, 0.5466, 0.2723], ["O", 0.6486, 0.1314, 0.4977], ["O", 0.5318, 0.3661, 0.5569], ["Ti", 0.4857, 0.9531, 0.8315], ["O", 0.1615, 0.8378, 0.2175], ["Ti", 0.2679, 0.5121, 0.4006], ["Ti", 0.7963, 0.1786, 0.2341], ["O", 0.3, 0.5209, 0.5964], ["O", 0.2044, 0.594, 0.8642], ["O", 0.309, 0.219, 0.5694], ["O", 0.3223, 0.9687, 0.7729], ["O", 0.0335, 0.6812, 0.0489], ["O", 0.8664, 0.0103, 0.9376], ["O", 0.0398, 0.2139, 0.9391], ["Ti", 0.0099, 0.2384, 0.7436], ["La", 0.7635, 0.4378, 0.154], ["O", 0.4212, 0.0107, 0.4841], ["O", 0.7017, 0.2876, 0.3175], ["O", 0.9526, 0.4444, 0.0343], ["La", 0.2736, 0.869, 0.4029], ["O", 0.6596, 0.8137, 0.3053], ["O", 0.1107, 0.8982, 0.8976], ["O", 0.3504, 0.609, 0.0515], ["O", 0.2257, 0.5403, 0.2461], ["La", 0.5707, 0.6534, 0.9791], ["Ti", 0.7625, 0.9196, 0.3347], ["O", 0.4953, 0.7696, 0.4986], ["O", 0.3155, 0.9931, 0.0772], ["O", 0.3931, 0.402, 0.3182], ["O", 0.1749, 0.4179, 0.9962], ["O", 0.1113, 0.3616, 0.7204], ["Ti", 0.3966, 0.4934, 0.1757], ["O", 0.4946, 0.0874, 0.7007], ["Ti", 0.8355, 0.5361, 0.4273], ["O", 0.6057, 0.8858, 0.7222], ["Ti", 0.3283, 0.4875, 0.929], ["O", 0.0269, 0.8295, 0.6944], ["O", 0.7411, 0.6727, 0.8168], ["O", 0.0477, 0.0725, 0.7656], ["O", 0.8639, 0.3123, 0.787], ["O", 0.4696, 0.5289, 0.8552], ["Ti", 0.0585, 0.3131, 0.066], ["La", 0.0869, 0.6324, 0.6399], ["Ti", 0.5399, 0.6918, 0.3319], ["La", 0.6984, 0.1876, 0.8963], ["O", 0.3502, 0.3709, 0.77], ["La", 0.7518, 0.2936, 0.5838], ["O", 0.5218, 0.5964, 0.6528], ["O", 0.7576, 0.9114, 0.5093], ["O", 0.7733, 0.5035, 0.6499], ["O", 0.9147, 0.6499, 0.4997], ["La", 0.5412, 0.9462, 0.1313], ["O", 0.1965, 0.9872, 0.5879], ["Ti", 0.5015, 0.4268, 0.7097], ["O", 0.9131, 0.0861, 0.343]]}, "run_times": ["r²SCAN and HSE06 on the channel's crystal in our DFT code (8 atoms): 8 s on 16 vCPUs (Intel Xeon).", "melt, quench and vibrations of the glass with PET-MAD, 6 runs (98 atoms): 758 to 932 s each on 4 vCPUs (Intel Xeon).", "r²SCAN relaxation of the glass in our DFT code, 6 runs (98 atoms): 260 to 879 s each on 16 vCPUs (AMD EPYC, Intel Xeon).", "levels of the glass in our DFT code, once with HSE06 and twice with dielectric-dependent PBE0, 6 runs (98 atoms): 252 to 942 s each on 16 vCPUs (AMD EPYC, Intel Xeon).", "melt and quench of the insulator on the channel with PET-MAD, 10 runs (278 atoms): 784 to 2,990 s each on 16 vCPUs (AMD EPYC, Intel Xeon).", "r²SCAN relaxation of the stack in our DFT code, 10 runs (374 atoms): 285 to 459 s each on 16 vCPUs (Intel Xeon)."]}